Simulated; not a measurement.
{"step": "SiClCH3* → CH3* + SiCl*", "face": "CoSi₂(111)", "about": "Part of a network of reactions for the thermal atomic layer deposition of CoSi2 on itself. The slab was cut from the crystal at rev-vdW-DF2's lattice (a = 5.349 Å), and is 10.7 Å thick, with its lowest 50% of atoms held and Si outermost. In rev-vdW-DF2 it had the lowest surface energy of 18 endings of 9 low-index faces that aren't polar, each in its smallest cell, at chemical potentials midway between those of the film's equilibria with its two neighbouring solids. In rev-vdW-DF2's tests of this slab with Cl, CO and an adatom, a finer k-mesh than the energies' moved an energy of adsorption by up to 0.02 eV (1.6%), a wider cell (where the site was the same) by 0.01 eV (1.2%), and more held layers by 0.09 eV (7.5%), where the percentages are of those energies' mean size.", "method": "Plane-wave PAW DFT in our DFT code. rev-vdW-DF2 made the structures and vibrations, from starts that learned potentials proposed, and r²SCAN+rVV10, optB88-vdW and RPBE are single points on those structures. optB88-vdW is close kin to rev-vdW-DF2, so their agreement shows little, and RPBE has no dispersion, so it binds large fragments too weakly. A star marks what is adsorbed. Each fragment is alone in its cell on a clean face, where a film that grows is crowded and rough. Energies are electronic, with no zero-point energy unless they say so. The slab is Co36Si72, with its lowest 54 atoms held, in a cell of 1.12 nm² by 27.5 Å, with a dipole correction. Its k-mesh is 2×2 shifted for structures and 3×3 shifted for energies, which are extrapolated from a Gaussian smearing of 0.2 eV. Each energy had a search for lower electronic states. rev-vdW-DF2's also tested for a magnet, and the other methods have spin only where it found one. Wavenumbers are with the slab held still, so by the reduced mass the stretch of a bond to one of its atoms is too low, by up to about half where that atom is much the lighter. Reactants and products are each at their lowest found, and apart, from runs that aren't among those timed here. Atoms count as bonded within 1.22 times the sum of their covalent radii plus 0.1 Å, and hollows of different stacking aren't told apart.", "search": "The learned potential PET-MAD began 18 scans and 40 guesses with the bonds half made, and refined the lowest, which it also tried at 24 other places. Another learned potential climbed from 32 copies of the lowest tops. DFT tried 1 of the lowest paths, and a lower one may exist. Moves between sites and conformers are taken to be faster than the step. One calculator jumped between all these structures, which is the likely cause of any warning on its trajectory's energy.", "known_errors": ["Against 15 barriers of small molecules on Ru, Rh, Ir and NiAl, derived from measurements (three are those of functionals that match molecular beams, one of them RPBE), the mean absolute error was 0.41 eV (46% of the mean size) in rev-vdW-DF2, 0.50 (55%) in r²SCAN+rVV10, 0.35 (39%) in optB88-vdW and 0.16 (18%) in RPBE. On average rev-vdW-DF2 put the 7 from the gas 0.56 eV (77%) too low, the 5 splittings on the surface 0.29 eV (31%) too low and the 3 recombinations 0.28 eV (22%) too high. In rev-vdW-DF2, 29 differences between them of over 0.2 eV (0.87 on average) were 58% off, and 86% had the right sign. So rev-vdW-DF2 missed our pass mark (0.2 eV and 25%, with differences under 50% off and 85% right in sign). RPBE met it. Trends between faces are barely tested. No measured case had a halogen, a precursor or a large ligand, or was on Mo or a silicide.", "A random 162 steps were searched again on PET-MAD alone, about three times as hard and from another seed. In rev-vdW-DF2 its top was over 0.1 eV lower (about 14% of a typical barrier) in 24, and that much higher in 11. Only 10 of the lower ones were converged saddles that lead to the products, and those were at most 0.5 eV lower.", "As a test of the program alone, VASP made r²SCAN+rVV10 single points on the same structures for 1099 steps of smaller fragments without spin. Its barriers differed from our DFT code's by a mean 0.004 eV (0.6% of their mean size), and by at most 0.03."], "outcome": "The top is a saddle that was converged on DFT's forces, with a negative curvature along its mode. DFT relaxations from its two sides gave the structures before and after it. Those could stop at 0.05 eV/Å, so either may be a shelf and no true minimum.", "top_above_the_reactants_eV": {"rev-vdW-DF2": 1.36, "r²SCAN+rVV10": 1.39, "optB88-vdW": 1.41, "RPBE": 1.41, "range": "0.05 eV, 4% of their mean size (0.05 eV without RPBE)"}, "reaction_energy_eV": {"rev-vdW-DF2": 0.16, "r²SCAN+rVV10": -0.07, "optB88-vdW": 0.28, "RPBE": 0.02, "range": "0.35 eV, 264% of their mean size (0.35 eV without RPBE)", "signs": "differ"}, "rates": {"about": "By transition-state theory, at kT/h over the highest in free energy of the top and the two sides, with no tunnelling, diffusion or count of equivalent paths. Where two fragments meet, a constant is per site, and is to be multiplied by both coverages. The adsorbate's atoms vibrate harmonically on a rigid slab, with imaginary modes and those under 50 cm⁻¹ raised to that, which understates the entropy of what is loosely bound.", "°C": [200, 300, 400], "forward": {"rev-vdW-DF2_zero_point_change_to_the_top_eV": -0.05, "rev-vdW-DF2_prefactor_over_the_top_at_300_°C_per_s": "3.3e+12", "log10_rate_constant_per_s": {"rev-vdW-DF2": [-1.4, 1.0, 2.8], "r²SCAN+rVV10": [-1.8, 0.8, 2.5], "optB88-vdW": [-2.0, 0.6, 2.4], "RPBE": [-2.0, 0.6, 2.4], "range": [0.6, 0.4, 0.4], "range_without_RPBE": [0.6, 0.4, 0.4]}}, "backward": {"rev-vdW-DF2_zero_point_change_to_the_top_eV": -0.04, "rev-vdW-DF2_prefactor_over_the_top_at_300_°C_per_s": "5.2e+12", "log10_rate_constant_per_s": {"rev-vdW-DF2": [0.3, 2.5, 4.1], "r²SCAN+rVV10": [-2.5, 0.2, 2.1], "optB88-vdW": [1.1, 3.2, 4.6], "RPBE": [-1.7, 0.9, 2.6], "range": [3.6, 3.0, 2.5], "range_without_RPBE": [3.6, 3.0, 2.5]}}}, "in_rev-vdW-DF2": {"apart": {"SiClCH3*": "Si to 1 Co and 1 Si", "CH3*": "C to 1 Si", "SiCl*": "Si to 3 Co and 4 Si"}, "along_the_path": {"before": {"eV_against_the_top_on_the_structures_mesh": -1.35, "parting_C1–Si5_Å": 1.88, "bonded": "Si to 1 Co and 1 Si"}, "top": {"eV_against_the_top_on_the_structures_mesh": 0.0, "parting_C1–Si5_Å": 2.31, "bonded": "C to 1 Si; Si to 1 Co and 2 Si"}, "after": {"eV_against_the_top_on_the_structures_mesh": -0.54, "parting_C1–Si5_Å": 3.58, "bonded": "C to 1 Si; Si to 1 Co and 2 Si"}}, "at_the_top": {"bonds_to_the_slab_Å": {"C1–Si(s)": [2.12], "Si5–Co(s)": [2.15], "Si5–Si(s)": [2.37, 2.57]}, "own_bonds_Å": {"C1–H2": 1.1, "C1–H3": 1.11, "C1–H4": 1.1, "C1–Si5": 2.31, "Si5–Cl6": 2.08}, "bader_charge_e": -0.21, "bader_charges_e": {"C1": -0.69, "H2": 0.05, "H3": 0.04, "H4": 0.08, "Si5": 1.03, "Cl6": -0.72}, "work_function_eV": {"clean": 5.15, "with_it": 4.72}, "d_band_centre_of_the_bonded_atoms_when_clean_eV": -1.26, "largest_move_of_a_slab_atom_Å": 0.15, "wavenumbers_cm-1": "262i 56 73 123 145 198 254 272 359 542 580 687 1184 1353 1373 2893 2936 3035", "structure_Å": "C1 0.00 0.00 2.19; H2 -0.89 -0.11 2.82; H3 0.90 -0.37 2.72; H4 0.21 1.08 2.08; Si5 -0.05 -2.18 1.43; Cl6 -0.96 -2.87 3.17; Si(s) -0.39 -0.01 0.10; Co(s) -0.50 -2.21 -0.67; Si(s) 1.57 -3.33 0.14"}}, "run_times": ["a search for a fragment's poses with the learned potential PET-MAD (114 atoms): 1,008 s on 16 vCPUs (Intel Xeon).", "a search for a step's saddles with the learned potential PET-MAD (114 atoms): 1,065 s on 16 vCPUs (AMD EPYC).", "rev-vdW-DF2 search for a saddle and its ends in our DFT code, with the learned potential PET-MAD choosing the steps (114 atoms): 1,233 s on 16 vCPUs (Intel Xeon).", "rev-vdW-DF2 relaxation of a slab in our DFT code (108 atoms): 32 s on 16 vCPUs (AMD EPYC).", "rev-vdW-DF2 single point on a slab in our DFT code, with a search for lower electronic states, 3 runs (108 to 114 atoms): 19 to 267 s each on 16 vCPUs (AMD EPYC).", "r²SCAN+rVV10 single point on a slab in our DFT code, with a search for lower electronic states, 2 runs (108 to 114 atoms): 115 to 1,099 s each on 16 vCPUs (AMD EPYC, Intel Xeon).", "optB88-vdW single point on a slab in our DFT code, with a search for lower electronic states, 2 runs (108 to 114 atoms): 45 to 50 s each on 16 vCPUs (AMD EPYC).", "RPBE single point on a slab in our DFT code, with a search for lower electronic states, 2 runs (108 to 114 atoms): 34 to 38 s each on 16 vCPUs (AMD EPYC).", "searches for saddles and their ends with a learned potential, and not DFT (114 atoms): 44 s on one shared H100.", "rev-vdW-DF2 force constants of an adsorbate by finite differences in our DFT code (114 atoms): 1,281 s on 16 vCPUs (Intel Xeon)."]}